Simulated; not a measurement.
{"title": "HF breaking the last Si–Si back bond of (*Si)SiF₃, with H₂O as the proton's relay, on Si(111), with one H on each top Si atom (after 2 HF)", "sort": "cleavage of the last back bond", "process": "chemical etching, by neutral molecules or atoms in a vacuum, with no ions, light or solvent", "equation": "(*Si)SiF₃ + HF(g) + H₂O(g) → *SiH + H₂O(g) + SiF₄(g)", "notation": "A star marks an atom that is bound to the rest of the solid, a dot a dangling bond, and (g) one molecule or atom in the gas.", "surface": "Si(111), with one H on each top Si atom. On the reacting Si atom, F took the place of H. The surface had already been through (*Si)₃SiF + HF(g) → (*Si)₂SiF₂ + *SiH. Then came (*Si)₂SiF₂ + HF(g) → (*Si)SiF₃ + *SiH. Each earlier step gave the lowest such product that a search found, whatever its barrier.", "molecules": ["HF, hydrogen fluoride", "H₂O, water"], "series": [{"series": "A molecule breaks one of a surface atom's bonds (the etchant: HF; the surface: Si(111), with one H on each top Si atom; the site: 1; the bond: to *Si (a back bond); the atom's end groups: F₃; the atom's bonds to the solid: 1; the earlier steps: 2 × HF)", "what_changes": "the proton's relay", "here": "H₂O"}, {"series": "A molecule breaks one of a surface atom's bonds (the etchant: HF; the proton's relay: H₂O; the atom's end groups: F₃; the atom's bonds to the solid: 1; the earlier steps: 2 × HF; the kind of bond: one to the solid)", "what_changes": "the surface and its site", "here": "Si(111), with one H on each top Si atom; site 1; (*Si)SiF₃; bond to *Si (a back bond)"}, {"series": "A molecule breaks one of a surface atom's bonds (the etchant: HF; the proton's relay: H₂O; the surface: Si(111), with one H on each top Si atom; the site: 1; the atom's end groups at first: F; the kind of bond: one to the solid; the earlier steps' gas: HF)", "what_changes": "the number of earlier steps on that atom", "here": "2, (*Si)SiF₃, bond to *Si (a back bond)"}], "method": {"slab": "The slab was cut from the bulk crystal, with 3 bilayers and an H-capped back. The lowest bilayer and its H are held. For this record DFT relaxed all but the 27 held atoms of the slab's 76 (Si₅₄H₁₉F₃), in a periodic cell of 11.53 by 11.53 Å at 120° (1.15 nm²) that is 27.5 Å high.", "dft": "Plane-wave PAW DFT, with a cutoff of 570 eV (around which the plane waves fade out), a 2×2 mesh of k-points shifted from Γ by 0.5 and 0.5 of a step, Gaussian smearing of 0.01 eV and a dipole correction. Each gas is one molecule in a box, at the same cutoff. Structures were converged on r²SCAN+rVV10's own forces, to 0.03 eV/Å unless a doubt says otherwise, by our optimiser, in which a learned potential only chooses the next point. Each energy is then a single point with a search for lower electronic states, magnetic ones included. The values in HSE06-D3(BJ), rev-vdW-DF2 and RPBE are such single points on r²SCAN+rVV10's structures, and not those methods' own minima or saddles. RPBE has no dispersion term, so can put a state that dispersion binds, as it does a large adsorbed molecule, far too high.", "search": "Paths were searched with the potential PET-MAD (PET-MAD-S 1.6, learned from r²SCAN without spin), with D3(BJ) added. From 1 choice of reacting atoms it relaxed 152 poses with the bonds half made, tried to climb from 2 of them to saddles, and drove the bonds from 42 other starts, and found 10 paths, repeats included. 4 of the lowest paths were then tried in DFT. The record gives one that runs downhill from the gas if there is one, and otherwise the lowest, preferring those without side reactions. Each saddle has a negative curvature in DFT, and was followed down on both sides. A lower path, or another reaction altogether, may exist. Any barrier between the gas and the path's start wasn't searched for in DFT. Beside those counts, a second search from 22 new starts, with another learned potential, offered DFT two further paths. The path that is given came from it. The lowest product was also sought by a second search, from new starts.", "clusters": "A value “on a cluster” is the slab's in HSE06-D3(BJ), plus the named method's less HSE06-D3(BJ)'s on H16F4OSi7, which is cut from each structure around the reacting atoms, with H on its 11 cut bonds. A gas is its own cluster. Those runs are the DFT code's, all-electron and scalar-relativistic, with the functionals in x2c-TZVPPall with added diffuse functions, and with no counterpoise correction. CCSD(T) is on restricted Hartree–Fock orbitals, with a frozen core and frozen natural orbitals, in x2c-TZVPPall, and MP2 adds the step to x2c-QZVPPall with diffuse functions, without extrapolating. Whatever the cluster leaves out, such as most of a molecule's binding by dispersion, stays the hybrid's. As a test of the cut, the change from r²SCAN+rVV10 to HSE06-D3(BJ) in the barrier differs by 0.11 eV between cluster and slab, or 9% of that value. The lowest product has a cluster of its own, around its reacting atoms and any other changed bonds, which is cut from the surface before the step too. No test of that cut is given.", "zero_point_terms": "They are harmonic, from the vibrations of 15 atoms at and around the reacting bonds, with all the others held.", "warnings": "The optimiser's points go through the program's interface for dynamics, which can warn of a trajectory's energy whenever the search jumps to an unrelated structure. A real change of electronic state at a given structure shows against its single point, and is then listed as a doubt."}, "known_errors": ["Where 17 saddles from the same search were set against experiments, mostly for small molecules on silicon and metals, r²SCAN+rVV10's energy from the gas was off by 0.38 eV on average (70% of their mean size), and too low in 16. Against seven measured activation energies of eliminations from silanes, halodisilanes and germanes in the gas, r²SCAN+rVV10 with zero-point terms was off by 0.18 eV on average (8%), and missed our mark on the changes between like reactions (0.28 eV off, or about 100% of their mean size). On those molecules ωB97M-V (7%) and CCSD(T) (5%) met our marks. The highest step of one atom's removal didn't predict the measured activation energies of eight whole etches of Si and SiO₂, and missed our mark. Three of those, all by halogens or their atoms, had a stage for which no path to a stable product was found, and the other five were off by 0.8 eV on average (about 80%).", "In a random 44 steps with a whole barrier, a harder search from another seed moved that by a mean 0.04 eV (3%), and lowered no highest saddle by over 0.05 eV, but in two it found only a barrier 0.3 or 0.5 eV (5 or 48%) higher. Of eight with a partial or stray path, it lowered one by 1.05 eV (75% of those barriers' mean). Of 11 with no barrier, it gave a saddle in one. ", "Energies are electronic ones, extrapolated to no smearing, with no zero-point, thermal or entropy terms and no spin–orbit coupling. They hold for this slab and coverage, and the slab's size wasn't varied for this case.", "A surface that earlier steps prepared may not be in its lowest form. ", "The earlier steps leave the group in a pit, where its neighbours' new atoms can press on it, and its leaving relieves that strain. "], "doubts": ["Some of these results are doubtful; see the notes after them."], "reacting_bonds": {"mechanism_searched": "The reacting Si atom gains F, and the Si atom from which it parts gains H. The proton goes by way of H₂O, which takes it and gives up one of its own.", "site_and_mechanism": "by a relay", "bonds_to_form": ["Si46–F77", "O79–H78", "Si45–H80"], "bonds_to_break": ["F77–H78", "O79–H80", "Si46–Si45"]}, "outcome": "Two saddles were found on the path.", "values": [{"quantity": "barrier", "definition": "The energy of saddle 2 less that of the adsorbed complex. It's the path's largest rise from a minimum to a later saddle. The path itself starts 0.13 eV above the latter, and no barrier between those two was calculated. Each method takes its own largest such value, among the sound states that it calculated, so in rev-vdW-DF2 and RPBE it's from the adsorbed complex to saddle 1. Another of the path's saddles or minima, which is less sure or has reacted further, would give 1.39 eV in CCSD(T) on a cluster.", "eV": {"r²SCAN+rVV10": 1.19, "CCSD(T) on a cluster": 1.31, "HSE06-D3(BJ)": 1.3, "rev-vdW-DF2": 1.17, "RPBE": 1.43, "ωB97M-V on a cluster": 1.31}, "agreement": "The slab's 3 methods with dispersion span 0.13 eV, or 11% of r²SCAN+rVV10's value.", "zero_point_term_to_add_eV": {"r²SCAN+rVV10": -0.14}}, {"quantity": "saddle's energy from the gas", "definition": "The energy of saddle 2 less that of the reactants apart. It's negative where the saddle lies below the gas's level. Each method takes its own largest such value, among the sound states that it calculated, so in rev-vdW-DF2 and RPBE it's from the reactants apart to saddle 1. Another of the path's saddles or minima, which is less sure or has reacted further, would give 0.72 eV in CCSD(T) on a cluster.", "eV": {"r²SCAN+rVV10": 0.38, "CCSD(T) on a cluster": 0.63, "HSE06-D3(BJ)": 0.55, "rev-vdW-DF2": 0.43, "RPBE": 1.16, "ωB97M-V on a cluster": 0.6}, "agreement": "The slab's 3 methods with dispersion agree on the sign, and span 0.17 eV, or 45% of r²SCAN+rVV10's value. RPBE, without dispersion, has the same sign as r²SCAN+rVV10.", "zero_point_term_to_add_eV": {"r²SCAN+rVV10": 0.02}}, {"quantity": "reverse barrier", "definition": "The energy of saddle 2 less that of the path's end. It's the largest such rise on the way back from the path's end. Each method takes its own largest such value, among the sound states that it calculated, so in rev-vdW-DF2 and RPBE it's from the path's end to saddle 1. Another of the path's saddles or minima, which is less sure or has reacted further, would give 2.19 eV in CCSD(T) on a cluster.", "eV": {"r²SCAN+rVV10": 1.91, "CCSD(T) on a cluster": 2.11, "HSE06-D3(BJ)": 1.86, "rev-vdW-DF2": 1.78, "RPBE": 2.07, "ωB97M-V on a cluster": 2.13}, "agreement": "The slab's 3 methods with dispersion span 0.13 eV, or 7% of r²SCAN+rVV10's value.", "zero_point_term_to_add_eV": {"r²SCAN+rVV10": -0.1}}, {"quantity": "largest rise", "definition": "Each method's own largest rise from one state to a later one, between the reactants and the products, among the states that it calculated. In r²SCAN+rVV10 it's from the adsorbed complex to saddle 2.", "eV": {"r²SCAN+rVV10": 1.19, "CCSD(T) on a cluster": 1.39, "HSE06-D3(BJ)": 1.3, "rev-vdW-DF2": 1.17, "RPBE": 1.43, "ωB97M-V on a cluster": 1.31}, "agreement": "The slab's 3 methods with dispersion span 0.13 eV, or 11% of r²SCAN+rVV10's value.", "zero_point_term_to_add_eV": {"r²SCAN+rVV10": -0.14}}, {"quantity": "adsorption energy", "definition": "The energy of the adsorbed complex less that of the reactants apart. It's negative where the gas binds, before it reacts. Only places near the reacting sites were searched.", "eV": {"r²SCAN+rVV10": -0.81, "CCSD(T) on a cluster": -0.67, "HSE06-D3(BJ)": -0.75, "rev-vdW-DF2": -0.73, "RPBE": -0.27, "ωB97M-V on a cluster": -0.71}, "agreement": "The slab's 3 methods with dispersion agree on the sign, and span 0.08 eV, or 10% of r²SCAN+rVV10's value. RPBE, without dispersion, has the same sign as r²SCAN+rVV10.", "zero_point_term_to_add_eV": {"r²SCAN+rVV10": 0.17}}, {"quantity": "reaction energy", "definition": "The energy of the products apart less that of the reactants apart. It's negative where the step releases energy. The surface after was relaxed from this path's end, and may not be in its lowest form.", "eV": {"CCSD(T) on a cluster": -1.01, "HSE06-D3(BJ)": -0.76, "rev-vdW-DF2": -0.89, "RPBE": -1.29, "ωB97M-V on a cluster": -0.96}, "zero_point_term_to_add_eV": {"r²SCAN+rVV10": 0.03}}, {"quantity": "reaction energy to the lowest product found", "definition": "The same equation's energy, to the lowest product of a separate search over sites and conformers, which a learned potential proposed and DFT relaxed. No path to that product was calculated. This case's series take this value. Its route or site: by a relay. In it Si45 is bonded to H80, Si54, Si48 and Si30; H80 is bonded to Si45.", "eV": {"r²SCAN+rVV10": -1.73, "CCSD(T) on a cluster": -1.83, "HSE06-D3(BJ)": -1.55, "rev-vdW-DF2": -1.59, "RPBE": -1.99, "ωB97M-V on a cluster": -1.75}, "agreement": "The slab's 3 methods with dispersion agree on the sign, and span 0.18 eV, or 10% of r²SCAN+rVV10's value. RPBE, without dispersion, has the same sign as r²SCAN+rVV10."}, {"quantity": "reaction energy before anything leaves", "definition": "The energy of the path's end less that of the reactants apart.", "eV": {"r²SCAN+rVV10": -1.53, "CCSD(T) on a cluster": -1.47, "HSE06-D3(BJ)": -1.3, "rev-vdW-DF2": -1.35, "RPBE": -0.91, "ωB97M-V on a cluster": -1.53}, "agreement": "The slab's 3 methods with dispersion agree on the sign, and span 0.23 eV, or 15% of r²SCAN+rVV10's value. RPBE, without dispersion, has the same sign as r²SCAN+rVV10.", "zero_point_term_to_add_eV": {"r²SCAN+rVV10": 0.13}}, {"quantity": "desorption energy of what leaves", "definition": "The energy of the products apart less that of the path's end. It includes the surface's relaxation afterwards, and no barrier to it was searched for. In r²SCAN+rVV10 its surface after the step lies 0.80 eV above the lowest product found, so a better way to the gas may need up to that much less.", "eV": {"r²SCAN+rVV10": 0.6, "CCSD(T) on a cluster": 0.46, "HSE06-D3(BJ)": 0.54, "rev-vdW-DF2": 0.46, "RPBE": -0.38, "ωB97M-V on a cluster": 0.56}, "agreement": "The slab's 3 methods with dispersion agree on the sign, and span 0.14 eV, or 23% of r²SCAN+rVV10's value. RPBE, without dispersion, has the opposite sign to r²SCAN+rVV10.", "zero_point_term_to_add_eV": {"r²SCAN+rVV10": -0.1}}], "rate_constants": {"about": "log₁₀ of rates in s⁻¹ over one saddle at one site, by harmonic transition-state theory. Each takes its method's energies, and r²SCAN+rVV10's quantum vibrations of the atoms that the zero-point terms cover, with those under 50 cm⁻¹ raised to that. The spread is that of the methods with dispersion. It isn't the whole error, since tunnelling, other paths, anharmonic motion and the other atoms' entropy are left out. None is given where a barrier is too low for the theory, or from a molecule that the method binds by under 3kT. They haven't been checked against measurements, and aren't rates of growth or etching.", "tables": [{"of": "From the adsorbed complex over saddle 2. The molecule can desorb instead, so this doesn't rank gases by how readily they react. In RPBE another of the path's rises is larger, so there the step can be slower than this.", "rates": [{"celsius": 25, "log10_per_second": {"r²SCAN+rVV10": -5.2, "CCSD(T) on a cluster": -7.2, "HSE06-D3(BJ)": -7.1, "rev-vdW-DF2": -4.5, "RPBE": -4.9, "ωB97M-V on a cluster": -7.3}, "spread_in_decades": 2.8}, {"celsius": 250, "log10_per_second": {"r²SCAN+rVV10": 2.3, "CCSD(T) on a cluster": 1.2, "HSE06-D3(BJ)": 1.3, "rev-vdW-DF2": 2.8, "RPBE": null, "ωB97M-V on a cluster": 1.2}, "spread_in_decades": 1.6}, {"celsius": 600, "log10_per_second": {"r²SCAN+rVV10": 6.4, "CCSD(T) on a cluster": 5.7, "HSE06-D3(BJ)": 5.7, "rev-vdW-DF2": 6.6, "RPBE": null, "ωB97M-V on a cluster": 5.6}, "spread_in_decades": 1.0}]}, {"of": "Backwards from the path's end over saddle 2. The molecule can desorb instead, so this doesn't rank gases by how readily they react.", "rates": [{"celsius": 25, "log10_per_second": {"r²SCAN+rVV10": -18.2, "CCSD(T) on a cluster": -21.5, "HSE06-D3(BJ)": -17.2, "rev-vdW-DF2": -15.6, "RPBE": null, "ωB97M-V on a cluster": -21.8}, "spread_in_decades": 6.2}, {"celsius": 250, "log10_per_second": {"r²SCAN+rVV10": -4.9, "CCSD(T) on a cluster": -6.8, "HSE06-D3(BJ)": -4.4, "rev-vdW-DF2": -3.5, "RPBE": null, "ωB97M-V on a cluster": -7.0}, "spread_in_decades": 3.5}, {"celsius": 600, "log10_per_second": {"r²SCAN+rVV10": 2.1, "CCSD(T) on a cluster": 1.0, "HSE06-D3(BJ)": 2.5, "rev-vdW-DF2": 3.0, "RPBE": null, "ωB97M-V on a cluster": 0.9}, "spread_in_decades": 2.1}]}]}, "notes": ["Where two minima follow each other on the path, the saddle between them wasn't located. They can differ in conformation or in bonding.", "HSE06-D3(BJ)'s values, and those on a cluster that build on them, are less sure, since the program warned of saddle 1 (dispersion reference change)."], "states": {"about": "All of these are r²SCAN+rVV10's, unless a key names another method. An atom's number is its place in the cell, and a bonded neighbour is any atom within about 1.3 times the sum of the covalent radii, which at a saddle can be a mere contact. Energies count from the surface before the step, with any arriving gas far away. An imaginary wavenumber is from DFT's curvature along a direction that the optimiser's model gave, so its size is a lower limit. Stiff vibrations are the harmonic ones above 1300 cm⁻¹, of the atoms around the reacting bonds alone. Bader's charges are left out where their basins were doubtful, and on a slab with covalent bonds between like atoms, where their signs can mislead. Löwdin's are on another scale, and are too positive by the electrons that their orbitals miss, as their mean shows. A slab's gap and edges are those of the whole thin slab at its k-points, surface states and underside included, so they aren't the material's own. Those points omit Γ, so they can overstate even the slab's gap, and serve only to compare states. Where a molecule has no bound empty level, its LUMO is a state of its box. The dipole is the whole cell's, and is positive where its positive end is on top.", "in_order": [{"state": "the surface before the step", "is": "a minimum", "lengths_Å": {"Si46–Si45": 2.35}, "stiff_vibrations_per_cm": [2158, 2176], "bonded_neighbours_Å": {"Si45": "Si54 2.34, Si48 2.35, Si46 2.35, Si30 2.44", "Si46": "F75 1.59, F72 1.59, F73 1.59, Si45 2.35"}, "loewdin_charges_e": {"Si45": -0.07, "Si46": 1.66, "mean of all atoms": 0.04}, "gap_eV": {"r²SCAN+rVV10": 1.47, "HSE06-D3(BJ)": 1.9}, "band_edges_from_the_vacuum_eV": {"r²SCAN+rVV10": {"highest_filled": -5.45, "lowest_empty": -3.98}, "HSE06-D3(BJ)": {"highest_filled": -5.71, "lowest_empty": -3.81}}, "dipole_e_Å": -0.25}, {"state": "the first arriving gas", "is": "a molecule of HF", "lengths_Å": {"F77–H78": 0.92}, "stiff_vibrations_per_cm": [4095], "bonded_neighbours_Å": {"F77": "H78 0.92", "H78": "F77 0.92"}, "loewdin_charges_e": {"F77": -0.46, "H78": 0.53, "mean of all atoms": 0.04}, "homo_lumo_gap_eV": {"r²SCAN+rVV10": 9.73, "HSE06-D3(BJ)": 10.74}}, {"state": "the second arriving gas", "is": "a molecule of H₂O", "lengths_Å": {"O79–H80": 0.96}, "stiff_vibrations_per_cm": [1643, 3811, 3912], "bonded_neighbours_Å": {"O79": "H80 0.96, H81 0.96", "H80": "O79 0.96"}, "loewdin_charges_e": {"O79": -0.73, "H80": 0.43, "mean of all atoms": 0.04}, "homo_lumo_gap_eV": {"r²SCAN+rVV10": 7.22, "HSE06-D3(BJ)": 7.97}}, {"state": "the adsorbed complex", "is": "a minimum off the path, the lowest that was found with the gas whole, which may lie at another site", "energy_eV": -0.81, "lengths_Å": {"O79–H78": 1.58, "F77–H78": 0.96, "O79–H80": 0.97, "H80–F73": 1.87, "F77–H64": 2.49}, "stiff_vibrations_per_cm": [1641, 2151, 2177, 3283, 3737, 3855], "bonded_neighbours_Å": {"H64": "Si47 1.49", "F73": "Si46 1.61", "F77": "H78 0.96", "H78": "F77 0.96", "O79": "H81 0.96, H80 0.97", "H80": "O79 0.97"}, "loewdin_charges_e": {"H64": -0.01, "F73": -0.48, "F77": -0.51, "H78": 0.46, "O79": -0.67, "H80": 0.43, "mean of all atoms": 0.04}, "gap_eV": {"r²SCAN+rVV10": 1.47, "HSE06-D3(BJ)": 1.9}, "dipole_e_Å": -0.33}, {"state": "the path's start", "is": "a minimum", "energy_eV": -0.67, "lengths_Å": {"Si46–F77": 3.72, "O79–H78": 1.6, "Si45–H80": 5.47, "F77–H78": 0.96, "O79–H80": 0.96, "Si46–Si45": 2.38}}, {"state": "saddle 1", "is": "a saddle", "energy_eV": 0.36, "lengths_Å": {"Si46–F77": 1.71, "O79–H78": 1.02, "Si45–H80": 3.88, "F77–H78": 1.48, "O79–H80": 1.01, "Si46–Si45": 2.64}, "angles_deg": {"H78–F77–Si46": 158, "Si45–Si46–F77": 77, "F77–H78–O79": 156, "H80–O79–H78": 99, "O79–H80–Si45": 105, "Si46–Si45–H80": 70}, "imaginary_wavenumber_per_cm": 82, "stiff_vibrations_per_cm": [1608, 1657, 1960, 2135, 2830, 2906, 3074], "bonded_neighbours_Å": {"Si45": "Si48 2.34, Si54 2.36, Si30 2.51, Si46 2.64", "Si46": "F72 1.59, F73 1.61, F75 1.61, F77 1.71, Si45 2.64", "F77": "Si46 1.71", "H78": "O79 1.02", "O79": "H81 1.01, H80 1.01, H78 1.02", "H80": "O79 1.01"}, "loewdin_charges_e": {"Si45": -0.12, "Si46": 1.82, "F77": -0.49, "H78": 0.45, "O79": -0.48, "H80": 0.42, "mean of all atoms": 0.04}, "gap_eV": {"r²SCAN+rVV10": 1.43, "HSE06-D3(BJ)": 1.86}, "dipole_e_Å": -0.07}, {"state": "intermediate 1", "is": "a minimum", "energy_eV": -0.29, "lengths_Å": {"Si46–F77": 1.57, "O79–H78": 1.03, "Si45–H80": 3.39, "F77–H78": 2.54, "O79–H80": 1.03, "Si46–Si45": 4.19}}, {"state": "intermediate 2", "is": "a minimum", "energy_eV": -0.29, "lengths_Å": {"Si46–F77": 1.56, "O79–H78": 1.03, "Si45–H80": 3.4, "F77–H78": 4.5, "O79–H80": 1.02, "Si46–Si45": 4.15}}, {"state": "saddle 2", "is": "a saddle", "energy_eV": 0.38, "lengths_Å": {"Si46–F77": 1.56, "O79–H78": 0.99, "Si45–H80": 2.07, "F77–H78": 4.88, "O79–H80": 1.33, "Si46–Si45": 3.92}, "angles_deg": {"H78–F77–Si46": 39, "Si45–Si46–F77": 84, "F77–H78–O79": 92, "H80–O79–H78": 100, "O79–H80–Si45": 145, "Si46–Si45–H80": 73}, "imaginary_wavenumber_per_cm": 1171, "stiff_vibrations_per_cm": [1595, 1977, 2124, 3337, 3505], "bonded_neighbours_Å": {"Si45": "Si48 2.38, Si54 2.47, Si30 2.47", "Si46": "F75 1.56, F77 1.56, F73 1.56, F72 1.56", "F77": "Si46 1.56", "H78": "O79 0.99", "O79": "H81 0.98, H78 0.99", "H80": "Si54 1.89"}, "loewdin_charges_e": {"Si45": -0.2, "Si46": 2.15, "F77": -0.46, "H78": 0.41, "O79": -0.54, "H80": 0.24, "mean of all atoms": 0.04}, "gap_eV": {"r²SCAN+rVV10": 1.07, "HSE06-D3(BJ)": 1.48}, "dipole_e_Å": 0.23, "other_bonds_since_the_reactants": "Si54–H80 formed"}, {"state": "the path's end", "is": "a minimum", "energy_eV": -1.53, "lengths_Å": {"Si46–F77": 1.59, "O79–H78": 0.97, "Si45–H80": 1.51, "F77–H78": 4.31, "O79–H80": 5.13, "Si46–Si45": 4.63}, "stiff_vibrations_per_cm": [1638, 2030, 2122, 2130, 3709, 3791], "bonded_neighbours_Å": {"Si45": "H80 1.51, Si48 2.34, Si54 2.34, Si30 2.35", "Si46": "F73 1.56, F75 1.58, F72 1.58, F77 1.59", "F77": "Si46 1.59", "H78": "O79 0.97", "O79": "H81 0.97, H78 0.97", "H80": "Si45 1.51"}, "loewdin_charges_e": {"Si45": 0.09, "Si46": 2.1, "F77": -0.49, "H78": 0.42, "O79": -0.65, "H80": -0.09, "mean of all atoms": 0.04}, "gap_eV": {"r²SCAN+rVV10": 1.54, "HSE06-D3(BJ)": 1.97}, "dipole_e_Å": -0.14}, {"state": "the surface after the step", "is": "a minimum", "lengths_Å": {"Si45–H80": 1.51}, "stiff_vibrations_per_cm": [2026, 2161, 2164], "bonded_neighbours_Å": {"Si45": "H80 1.51, Si48 2.33, Si54 2.33, Si30 2.34", "H80": "Si45 1.51"}, "loewdin_charges_e": {"Si45": 0.1, "H80": -0.1, "mean of all atoms": 0.04}, "gap_eV": {"r²SCAN+rVV10": 1.55, "HSE06-D3(BJ)": 1.97}, "band_edges_from_the_vacuum_eV": {"r²SCAN+rVV10": {"highest_filled": -5.06, "lowest_empty": -3.51}, "HSE06-D3(BJ)": {"highest_filled": -5.29, "lowest_empty": -3.32}}, "dipole_e_Å": 0.04}, {"state": "the first leaving gas", "is": "a molecule of H₂O", "lengths_Å": {"O79–H78": 0.96}, "stiff_vibrations_per_cm": [1642, 3812, 3913], "bonded_neighbours_Å": {"H78": "O79 0.96", "O79": "H81 0.96, H78 0.96"}, "loewdin_charges_e": {"H78": 0.43, "O79": -0.73, "mean of all atoms": 0.04}, "homo_lumo_gap_eV": {"r²SCAN+rVV10": 7.22, "HSE06-D3(BJ)": 7.97}}, {"state": "the second leaving gas", "is": "a molecule of SiF₄", "lengths_Å": {"Si46–F77": 1.56}, "bonded_neighbours_Å": {"Si46": "F75 1.56, F77 1.56, F73 1.56, F72 1.56", "F77": "Si46 1.56"}, "loewdin_charges_e": {"Si46": 2.19, "F77": -0.47, "mean of all atoms": 0.06}, "homo_lumo_gap_eV": {"r²SCAN+rVV10": 10.51, "HSE06-D3(BJ)": 11.53}}]}, "structures": {"about": "Positions in Å of the reacting groups and the atoms that hold them, with the vacuum along +z. The minima and saddles are r²SCAN+rVV10's. The slab is periodic in its plane, so two bonded atoms may be printed a cell apart.", "the path's start": "Si30 3.84 2.30 11.59; Si45 3.85 2.11 14.04; Si46 3.95 3.45 16.00; Si48 5.84 0.98 14.60; Si54 1.86 0.97 14.56; F72 3.23 2.59 17.13; F73 5.45 3.63 16.50; F75 3.30 4.89 16.20; F77 4.03 -0.15 16.95; H78 3.23 -0.49 17.35; O79 1.88 -1.07 17.97; H80 1.30 -0.35 18.22; H81 1.39 -1.57 17.30", "saddle 1": "Si30 3.85 2.30 11.67; Si45 3.86 2.23 14.18; Si46 3.79 3.34 16.58; Si48 5.80 0.97 14.54; Si54 1.85 1.02 14.47; F72 2.21 3.59 16.62; F73 4.21 3.58 18.12; F75 4.54 4.68 16.12; F77 3.92 1.67 16.92; H78 3.47 0.31 17.29; O79 2.87 -0.51 17.28; H80 2.12 -0.15 16.70; H81 3.30 -1.24 16.74", "saddle 2": "Si30 3.82 2.18 11.60; Si45 3.81 2.43 14.06; Si46 3.71 4.15 17.58; Si48 5.80 1.19 14.43; Si54 1.83 1.04 14.53; F72 4.88 3.13 17.38; F73 3.62 4.51 19.10; F75 2.36 3.51 17.14; F77 3.99 5.45 16.78; H78 4.78 0.64 16.63; O79 3.81 0.45 16.64; H80 3.46 0.94 15.46; H81 3.73 -0.52 16.53", "the path's end": "Si30 3.85 2.28 11.37; Si45 3.84 1.60 13.61; Si46 3.85 4.25 17.41; Si48 5.89 1.07 14.60; Si54 1.79 1.07 14.60; F72 5.19 3.76 16.73; F73 3.86 4.30 18.97; F75 2.50 3.76 16.76; F77 3.84 5.78 16.99; H78 4.61 1.56 17.41; O79 3.87 1.96 17.89; H80 3.84 0.19 13.08; H81 3.08 1.54 17.52"}, "notes_on_the_results": {"doubts": ["Another proposed path, which might be lower, came to nothing in DFT. It reacted in another way first.", "The surface after the step has H80 on the far side of Si45 from the bond that parted. "]}, "run_times": ["r²SCAN+rVV10 relaxation, with the learned potential PET-MAD choosing the steps, 15 runs (72 to 81 atoms): 26 to 172 s each on 16 vCPUs (AMD EPYC, Intel Xeon).", "r²SCAN+rVV10 single point, with a search for lower electronic states, 21 runs (72 to 81 atoms): 39 to 191 s each on 16 vCPUs (AMD EPYC, Intel Xeon).", "search for the lowest product with the learned potential PET-MAD and D3(BJ), 4 runs (74 to 81 atoms): 93 to 186 s each on 16 vCPUs (AMD EPYC, Intel Xeon).", "r²SCAN+rVV10 relaxation of a molecule in the DFT code, with the learned potential PET-MAD choosing the steps, 5 runs (2 to 5 atoms): 11 to 25 s each on 8 vCPUs (AMD EPYC).", "r²SCAN+rVV10 single point of a molecule in the DFT code, with a search for lower electronic states, 5 runs (2 to 5 atoms): 12 to 20 s each on 8 vCPUs (AMD EPYC).", "relaxations with the learned potential PET-MAD and D3(BJ) (76 atoms): 205 s on 8 vCPUs (AMD EPYC).", "search for the step's paths with the learned potential PET-MAD and D3(BJ) (81 atoms): 10,204 s on 16 vCPUs (AMD EPYC).", "starts for a second search with the learned potential PET-MAD and D3(BJ) (81 atoms): 113 s on 8 vCPUs (Intel Xeon).", "searches for saddles and their ends with a learned potential, and not DFT (81 atoms): 185 s on one shared H100.", "single points on a second search's paths with the learned potential PET-MAD and D3(BJ) (81 atoms): 99 s on 4 vCPUs (Intel Xeon).", "r²SCAN+rVV10 search for saddles and their ends in the DFT code, with the learned potential PET-MAD choosing the steps (81 atoms): 3,091 s on 16 vCPUs (Intel Xeon).", "first guesses at the step's saddles with the learned potential PET-MAD and D3(BJ) (78 atoms): 151 s on 16 vCPUs (Intel Xeon).", "relaxations with a learned potential, and not DFT (73 atoms): 13 s on one shared H100.", "checks of the proposed structures with the learned potential PET-MAD and D3(BJ) (78 atoms): 39 s on 8 vCPUs (Intel Xeon).", "rev-vdW-DF2 single point, with a search for lower electronic states, 2 runs (73 to 76 atoms): 44 to 55 s each on 16 vCPUs (AMD EPYC).", "RPBE single point, with a search for lower electronic states, 2 runs (73 to 76 atoms): 26 to 42 s each on 16 vCPUs (AMD EPYC).", "HSE06-D3(BJ) single point, with a search for lower electronic states (73 atoms): 886 s on 16 vCPUs (Intel Xeon Platinum 8488C).", "ωB97M-V single point, with a search for lower electronic states (73 atoms): 1,333 s on 16 vCPUs (AMD EPYC).", "rev-vdW-DF2 single point of a molecule in the DFT code, with a search for lower electronic states, 4 runs (2 to 5 atoms): 9 to 18 s each on 8 vCPUs (AMD EPYC, Intel Xeon).", "RPBE single point of a molecule in the DFT code, with a search for lower electronic states, 4 runs (2 to 5 atoms): 6 to 10 s each on 8 vCPUs (AMD EPYC).", "HSE06-D3(BJ) single point of a molecule in the DFT code, with a search for lower electronic states, 4 runs (2 to 5 atoms): 12 to 16 s each on 8 vCPUs (AMD EPYC).", "HSE06-D3(BJ) single point, with a search for lower electronic states (76 atoms): 17 s on one H200.", "rev-vdW-DF2 single points on 5 structures in the DFT code, with a search for lower electronic states (81 atoms): 192 s on 16 vCPUs (AMD EPYC).", "RPBE single points on 5 structures in the DFT code, with a search for lower electronic states (81 atoms): 236 s on 16 vCPUs (Intel Xeon).", "HSE06-D3(BJ) single points on 5 structures in the DFT code, with a search for lower electronic states (81 atoms): 118 s on one H200.", "r²SCAN+rVV10 force constants by finite differences in the DFT code, 6 runs (73 to 81 atoms): 237 to 662 s each on 16 vCPUs (AMD EPYC, Intel Xeon).", "r²SCAN+rVV10 force constants by finite differences in the DFT code, 4 runs (2 to 5 atoms): 25 to 86 s each on 8 vCPUs (AMD EPYC).", "single points of a molecule or a capped cluster in HSE06-D3(BJ), ωB97M-V, r²SCAN+rVV10, in a triple-zeta basis, in the DFT code, 12 runs (2 to 28 atoms): 3 to 44 s each on 8 vCPUs (AMD EPYC, Intel Xeon).", "CCSD(T) of a molecule or a capped cluster in a triple-zeta basis, with MP2 in a quadruple-zeta one, in the DFT code, 5 runs (23 to 28 atoms): 68 to 232 s each on 32 vCPUs (AMD EPYC, Intel Xeon).", "CCSD(T) of a molecule or a capped cluster in a triple-zeta basis, with MP2 in a quadruple-zeta one, in the DFT code, 5 runs (2 to 14 atoms): 4 to 107 s each on 8 vCPUs (AMD EPYC, Intel Xeon).", "CCSD(T) of a molecule or a capped cluster in a triple-zeta basis, with MP2 in a quadruple-zeta one, in the DFT code, 2 runs (17 to 20 atoms): 59 to 80 s each on 16 vCPUs (AMD EPYC)."]}